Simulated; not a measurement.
{"formula": "Ag3NiBr8", "space_group": "C2/m", "property": "magnetic ground state among collinear orders", "method": {"name": "r²SCAN+U+rVV10 (U = 2.4 eV on Ni)", "program": "dft", "known_error": "On oxides and halides with a U in our tests, it told rightly whether a magnet has a net moment or is an antiferromagnet in 158 of 184, missed measured ordered moments by 0.3 μB on average, and gave an order to 10 of 11 that really have none. Its competing phases and elements may have used any of our builds. Put on one zero, their energies agreed within 0.13 meV per atom in nine of ten, but about one magnetic run in fifty ended in another state."}, "notes": ["The moments are spins alone, and a site's is that within a sphere whose radius is about 0.4 of its atom's shortest bond.", "A label such as Ag1 counts that element's sites, in the structure's order."], "caution": "Some of these results are doubtful; see the notes after them.", "structure": {"cell": {"a": 14.195, "b": 7.404, "c": 7.13, "beta": 122.38}, "sites": [["Ag", "2a", 0, 0, 0], ["Ag", "4e", 0.25, 0.25, 0], ["Ni", "2b", 0, 0.5, 0], ["Br", "4i", 0.2601, 0, 0.2651], ["Br", "4i", 0.2772, 0, 0.7656], ["Br", "8j", -0.0064, 0.2544, 0.7461]], "relaxed_in": "r²SCAN+U+rVV10 (U = 2.4 eV on Ni)", "starting_structure": "a calculated one from the Alexandria database"}, "values": {"magnetic_order": "antiferromagnetic", "kind_of_order_is_decided_in_this_method": true, "net_moment_μB_per_formula_unit": 0.0, "site_moments_μB": {"Ag1": [0.15, -0.15], "Ag2": [0.23, -0.23], "Ni": [1.64, -1.64], "Br1": [0.18, -0.18], "Br2": [0.21, -0.21], "Br3": [0.1, -0.1]}, "list_of_orders": [{"order": "the ground state's order (spins opposed in all of the Ni–Ni pairs at 7.10 Å and all at 7.81 Å)", "energy_meV_per_magnetic_atom": -20}, {"order": "parallel spins", "energy_meV_per_magnetic_atom": 0}, {"order": "spins opposed in all of the Ni–Ni pairs at 7.10 Å and none at 7.81 Å", "energy_meV_per_magnetic_atom": 1.1}, {"order": "spins opposed in none of the Ni–Ni pairs at 7.10 Å and all at 7.81 Å", "energy_meV_per_magnetic_atom": 2.4}]}, "ground_state": {"method": "r²SCAN+U+rVV10", "program": "dft", "energy_above_hull_meV_per_atom": 25}, "notes_on_the_results": {"notes": ["By their coarse meshes of k-points, the list's energies can be several meV off.", "Spins are opposed in all of the Ni–Ni pairs at 7.13 Å and in none at 7.40 Å. The spins form alternating (001) layers, 6.0 Å apart. With its spins parallel, the net moment is 2.92 μB per formula unit, which counts the spin outside the spheres too.", "This is the lowest state found from 18 collinear starts. The list's distances and energies, per Ni, are from rougher runs with fewer k-points, on the structure relaxed from parallel spins. With the two compared states relaxed and with the full k-points, this state lies 28 meV per Ni below parallel spins. The list leaves out further states, from −4.9 up.", "The electrons with a U may settle in several states, and this is the lowest that a search found in this cell.", "The crystal comes out as a metal with its U, which suits insulators: a U favours moments, and an order of charges or orbitals that would open a gap can be missed."]}}